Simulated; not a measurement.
{"series": "Capture at the (+2/+1) level of a vacancy on an anion's site, in several hosts", "what_changes": "the host", "about": "These values are gathered from the members' own records, and the series may have further members that aren't given here. A pair of members is compared in the methods that have both. The methods disagree on it if two put it in opposite orders, each by more than any stated margin, and it's otherwise too close to tell if one is within that margin. Signs are counted likewise. A percentage is null where the mean size is within the margin. Agreement between methods doesn't show that they're right.", "quantities": [{"quantity": "the level above the valence band, in eV", "methods_and_checks": ["DFT, in supercells of 120 to 224 sites, with the screened hybrid HSE06, r²SCAN with 1/ε∞ of exact exchange (DD-r²SCAN), the middle-range hybrid HISS and plain r²SCAN. Each has its own band edges and its own curves, along the line between the two charges' minima. A small v is a vacancy. HSE06's levels passed their lab check, missing 55 measured ones, mostly in Si, Ge and GaN, by 0.13 eV on average (10% of the gap), while HISS's and r²SCAN's failed it. HSE06's differences within a host missed by 0.14 eV, nearly their own mean size, its only three in oxides were about 0.4 eV too shallow, and no gate oxide or silicon nitride was checked."], "members": [{"member": "v_O in litharge-type SnO", "note": "+1 is never the stable charge. Its own record has further notes.", "HSE06": 0.36}, {"member": "v_P in zinc-blende InP", "note": "+2 is never the stable charge. Its own record has further notes. It's outside the gap in r²SCAN."}, {"member": "v_As in zinc-blende AlAs", "note": "+2 is never the stable charge. Its own record has further notes. It's outside the gap in r²SCAN.", "DD-r²SCAN": 0.36, "HISS": 0.5, "r²SCAN": 0.0}, {"member": "v_Te in zinc-blende ZnTe", "note": "+1 is never the stable charge. Its own record has further notes."}, {"member": "v_P in zinc-blende GaP", "note": "+2 is never the stable charge. Its own record has further notes. It's outside the gap in r²SCAN.", "HSE06": 0.08, "HISS": 0.4}, {"member": "v_Se in zinc-blende ZnSe", "note": "+1 is never the stable charge. Its own record has further notes.", "HSE06": 1.89, "DD-r²SCAN": 2.06, "HISS": 2.22, "r²SCAN": 1.51}, {"member": "v_O in wurtzite ZnO", "note": "+1 is never the stable charge.", "DD-r²SCAN": 2.4, "HISS": 2.55, "r²SCAN": 0.97}, {"member": "v_O in bixbyite In₂O₃", "note": "It's outside the gap in r²SCAN.", "HSE06": 2.53, "DD-r²SCAN": 3.05, "HISS": 3.23, "r²SCAN": 1.69}, {"member": "v_O in rutile SnO₂", "HSE06": 2.42, "DD-r²SCAN": 3.0, "HISS": 3.23, "r²SCAN": 1.41}, {"member": "v_N in wurtzite GaN", "note": "+2 is never the stable charge. It's outside the gap in r²SCAN.", "HSE06": 0.4, "HISS": 0.87, "r²SCAN": -0.13}, {"member": "v_S in zinc-blende ZnS", "note": "+1 is never the stable charge.", "HSE06": 2.04, "DD-r²SCAN": 2.3, "HISS": 2.43, "r²SCAN": 1.59}, {"member": "v_O in rutile TiO₂", "note": "Its own record has further notes.", "HSE06": 3.05, "DD-r²SCAN": 3.1, "HISS": 3.34}, {"member": "v_O in fluorite CeO₂", "HSE06": 2.94, "DD-r²SCAN": 3.0, "HISS": 3.01, "r²SCAN": 2.16}, {"member": "v_O in rutile GeO₂", "note": "+1 is never the stable charge.", "HSE06": 2.77, "DD-r²SCAN": 3.41, "HISS": 3.63, "r²SCAN": 1.71}, {"member": "v_O in monoclinic ZrO₂", "HSE06": 3.7, "DD-r²SCAN": 4.0, "HISS": 4.29, "r²SCAN": 2.86}, {"member": "v_O in rhombohedral LaAlO₃", "HSE06": 3.53, "DD-r²SCAN": 3.99, "HISS": 4.16, "r²SCAN": 2.74}, {"member": "v_O in quartz-type GeO₂", "note": "+1 is never the stable charge. Its own record has further notes.", "HSE06": 3.22, "DD-r²SCAN": 4.32, "HISS": 3.89, "r²SCAN": 2.25}, {"member": "v_N in wurtzite AlN", "HSE06": 0.94, "DD-r²SCAN": 1.54, "HISS": 1.49, "r²SCAN": 0.43}, {"member": "v_O in Hf₀.₅Zr₀.₅O₂ in hafnia's polar orthorhombic form, with Hf and Zr in alternate (001) planes", "note": "It lies on site 2 of O's 4 kinds (2 Hf and 1 Zr at a mean 2.11 Å in the crystal).", "HSE06": 3.76, "DD-r²SCAN": 4.1, "HISS": 4.39, "r²SCAN": 2.95}, {"member": "v_O in bixbyite Y₂O₃", "HSE06": 3.05, "DD-r²SCAN": 3.65, "HISS": 3.6, "r²SCAN": 2.25}, {"member": "v_O in bixbyite Sc₂O₃", "HSE06": 3.44, "DD-r²SCAN": 3.9, "HISS": 4.01, "r²SCAN": 2.65}, {"member": "v_O in monoclinic HfO₂", "note": "It lies on site 2 of O's 2 kinds (3 Hf at a mean 2.08 Å in the crystal).", "HSE06": 3.65, "DD-r²SCAN": 4.06, "HISS": 4.25}, {"member": "v_N in β-Si₃N₄", "note": "It's outside the gap in r²SCAN.", "HSE06": 0.06, "HISS": 0.69, "r²SCAN": -0.49}, {"member": "v_N in cubic BN", "HISS": 1.21}, {"member": "v_O in polar orthorhombic HfO₂", "note": "It lies on site 2 of O's 2 kinds (4 Hf at a mean 2.18 Å in the crystal). Its own record has further notes.", "HSE06": 3.76, "DD-r²SCAN": 4.15, "HISS": 4.4, "r²SCAN": 2.95}, {"member": "v_O in zircon, ZrSiO₄", "note": "+1 is never the stable charge. Its own record has further notes.", "HSE06": 3.73, "DD-r²SCAN": 4.32, "HISS": 4.41, "r²SCAN": 2.68}, {"member": "v_O in rock-salt MgO", "HSE06": 2.56, "DD-r²SCAN": 3.62, "HISS": 3.21}, {"member": "v_O in θ-Al₂O₃", "note": "Its own record has further notes.", "HSE06": 3.64, "DD-r²SCAN": 4.75, "HISS": 4.36, "r²SCAN": 2.64}, {"member": "v_O in orthorhombic Si₂N₂O", "note": "+1 is never the stable charge.", "HSE06": 1.67, "DD-r²SCAN": 2.55, "r²SCAN": 0.89}, {"member": "v_O in hafnon, HfSiO₄", "note": "+1 is never the stable charge. Its own record has further notes.", "HSE06": 3.65, "DD-r²SCAN": 4.32, "HISS": 4.34, "r²SCAN": 2.63}, {"member": "v_O in α-quartz SiO₂", "note": "+1 is never the stable charge. Its own record has further notes.", "HSE06": 3.29, "DD-r²SCAN": 4.93, "HISS": 4.01, "r²SCAN": 2.34}, {"member": "v_O in α-Al₂O₃", "HSE06": 3.48, "DD-r²SCAN": 4.54, "HISS": 4.19, "r²SCAN": 2.62}, {"member": "v_O in wurtzite BeO", "HSE06": 4.03, "DD-r²SCAN": 5.21, "HISS": 4.74, "r²SCAN": 3.12}]}, {"quantity": "the mean of the two charges' relaxation energies, in eV", "methods_and_checks": ["DFT, in supercells of 120 to 224 sites, with the screened hybrid HSE06, r²SCAN with 1/ε∞ of exact exchange (DD-r²SCAN), the middle-range hybrid HISS and plain r²SCAN. Each has its own band edges and its own curves, along the line between the two charges' minima. A small v is a vacancy. These missed their lab check: 20 in HSE06, mostly in GaN, were too large by 0.17 eV on average (53% of their mean), as an offset and not a factor, though changes within a host were good to 28%."], "members": [{"member": "v_O in litharge-type SnO", "note": "+1 is never the stable charge. Its own record has further notes. HSE06's, DD-r²SCAN's, HISS's and r²SCAN's rest on an extended curve.", "HSE06": 0.63}, {"member": "v_P in zinc-blende InP", "note": "+2 is never the stable charge. Its own record has further notes. HSE06's, DD-r²SCAN's, HISS's and r²SCAN's rest on an extended curve."}, {"member": "v_As in zinc-blende AlAs", "note": "+2 is never the stable charge. Its own record has further notes. HSE06's and r²SCAN's rest on an extended curve.", "HSE06": 0.69, "HISS": 0.69}, {"member": "v_Te in zinc-blende ZnTe", "note": "+1 is never the stable charge. Its own record has further notes.", "HSE06": 0.78, "HISS": 0.78}, {"member": "v_P in zinc-blende GaP", "note": "+2 is never the stable charge. Its own record has further notes. HSE06's, DD-r²SCAN's and r²SCAN's rest on an extended curve."}, {"member": "v_Se in zinc-blende ZnSe", "note": "+1 is never the stable charge. Its own record has further notes. HSE06's, DD-r²SCAN's, HISS's and r²SCAN's rest on an extended curve."}, {"member": "v_O in wurtzite ZnO", "note": "+1 is never the stable charge. HSE06's, DD-r²SCAN's, HISS's and r²SCAN's rest on an extended curve.", "DD-r²SCAN": 1.17, "r²SCAN": 0.98}, {"member": "v_O in bixbyite In₂O₃", "note": "HSE06's, DD-r²SCAN's, HISS's and r²SCAN's rest on an extended curve.", "r²SCAN": 0.37}, {"member": "v_O in rutile SnO₂", "note": "HSE06's, DD-r²SCAN's, HISS's and r²SCAN's rest on an extended curve.", "HSE06": 0.82, "HISS": 1.03, "r²SCAN": 0.76}, {"member": "v_N in wurtzite GaN", "note": "+2 is never the stable charge. r²SCAN's rests on an extended curve.", "HSE06": 0.87, "DD-r²SCAN": 0.89, "HISS": 0.97, "r²SCAN": 0.76}, {"member": "v_S in zinc-blende ZnS", "note": "+1 is never the stable charge.", "HSE06": 1.02, "DD-r²SCAN": 1.02, "r²SCAN": 0.94}, {"member": "v_O in rutile TiO₂", "note": "Its own record has further notes. HSE06's, DD-r²SCAN's and HISS's rest on an extended curve.", "DD-r²SCAN": 0.79, "HISS": 1.11}, {"member": "v_O in fluorite CeO₂", "note": "DD-r²SCAN's rests on an extended curve.", "HSE06": 0.76, "HISS": 0.99}, {"member": "v_O in rutile GeO₂", "note": "+1 is never the stable charge. HSE06's, DD-r²SCAN's, HISS's and r²SCAN's rest on an extended curve.", "HSE06": 1.25, "HISS": 1.48, "r²SCAN": 1.19}, {"member": "v_O in monoclinic ZrO₂", "HISS": 1.22}, {"member": "v_O in rhombohedral LaAlO₃", "HSE06": 1.22, "DD-r²SCAN": 1.26, "r²SCAN": 1.15}, {"member": "v_O in quartz-type GeO₂", "note": "+1 is never the stable charge. Its own record has further notes. HSE06's, DD-r²SCAN's, HISS's and r²SCAN's rest on an extended curve."}, {"member": "v_N in wurtzite AlN", "HSE06": 1.15, "DD-r²SCAN": 1.2, "HISS": 1.25, "r²SCAN": 1.08}, {"member": "v_O in Hf₀.₅Zr₀.₅O₂ in hafnia's polar orthorhombic form, with Hf and Zr in alternate (001) planes", "note": "It lies on site 2 of O's 4 kinds (2 Hf and 1 Zr at a mean 2.11 Å in the crystal).", "HSE06": 1.17, "DD-r²SCAN": 1.21, "r²SCAN": 1.09}, {"member": "v_O in bixbyite Y₂O₃", "HSE06": 1.03, "HISS": 1.1, "r²SCAN": 0.97}, {"member": "v_O in bixbyite Sc₂O₃", "DD-r²SCAN": 1.17, "HISS": 1.22}, {"member": "v_O in monoclinic HfO₂", "note": "It lies on site 2 of O's 2 kinds (3 Hf at a mean 2.08 Å in the crystal).", "HSE06": 1.26, "r²SCAN": 1.19}, {"member": "v_N in β-Si₃N₄", "note": "HSE06's, DD-r²SCAN's and r²SCAN's rest on an extended curve.", "HSE06": 1.45}, {"member": "v_N in cubic BN", "HSE06": 1.06, "DD-r²SCAN": 1.08, "r²SCAN": 0.97}, {"member": "v_O in polar orthorhombic HfO₂", "note": "It lies on site 2 of O's 2 kinds (4 Hf at a mean 2.18 Å in the crystal). Its own record has further notes.", "HSE06": 1.44, "DD-r²SCAN": 1.49}, {"member": "v_O in zircon, ZrSiO₄", "note": "+1 is never the stable charge. Its own record has further notes.", "HSE06": 2.18, "DD-r²SCAN": 2.26, "HISS": 2.31}, {"member": "v_O in rock-salt MgO", "HSE06": 1.23, "DD-r²SCAN": 1.31, "r²SCAN": 1.2}, {"member": "v_O in θ-Al₂O₃", "note": "Its own record has further notes.", "DD-r²SCAN": 2.46, "HISS": 2.49, "r²SCAN": 2.31}, {"member": "v_O in orthorhombic Si₂N₂O", "note": "+1 is never the stable charge.", "HSE06": 2.14, "HISS": 2.27, "r²SCAN": 1.96}, {"member": "v_O in hafnon, HfSiO₄", "note": "+1 is never the stable charge. Its own record has further notes.", "HSE06": 2.42, "DD-r²SCAN": 2.5, "HISS": 2.55, "r²SCAN": 2.32}, {"member": "v_O in α-quartz SiO₂", "note": "+1 is never the stable charge. Its own record has further notes.", "HSE06": 2.55, "DD-r²SCAN": 2.74, "HISS": 2.74, "r²SCAN": 2.46}, {"member": "v_O in α-Al₂O₃", "DD-r²SCAN": 1.63, "r²SCAN": 1.53}, {"member": "v_O in wurtzite BeO", "HSE06": 2.04, "DD-r²SCAN": 2.08, "HISS": 2.1}]}, {"quantity": "the classical barrier to capturing an electron, in eV, where the level is in the gap and the curves give one under 2.5", "methods_and_checks": ["DFT, in supercells of 120 to 224 sites, with the screened hybrid HSE06, r²SCAN with 1/ε∞ of exact exchange (DD-r²SCAN), the middle-range hybrid HISS and plain r²SCAN. Each has its own band edges and its own curves, along the line between the two charges' minima. A small v is a vacancy. These missed their lab check: half of 16 in HSE06 were 0.12 to 2.3 eV where the measured activation energy is under 0.09, so a high one doesn't show that the real capture is slow."], "members": [{"member": "v_O in litharge-type SnO", "note": "+1 is never the stable charge. Its own record has further notes. HSE06's, DD-r²SCAN's and HISS's rest on an extended curve.", "HSE06": 0.05, "DD-r²SCAN": 0.0, "HISS": 0.03, "r²SCAN": 0.05}, {"member": "v_P in zinc-blende InP", "note": "+2 is never the stable charge. Its own record has further notes."}, {"member": "v_As in zinc-blende AlAs", "note": "+2 is never the stable charge. Its own record has further notes. HSE06's is not found, as the level stops moving."}, {"member": "v_Te in zinc-blende ZnTe", "note": "+1 is never the stable charge. Its own record has further notes. HSE06's and DD-r²SCAN's rest on an extended curve.", "HSE06": 0.01, "r²SCAN": 0.0}, {"member": "v_P in zinc-blende GaP", "note": "+2 is never the stable charge. Its own record has further notes. HSE06's is not found, as the level stops moving."}, {"member": "v_Se in zinc-blende ZnSe", "note": "+1 is never the stable charge. Its own record has further notes. HSE06's, DD-r²SCAN's, HISS's and r²SCAN's rest on an extended curve.", "HSE06": 0.02, "DD-r²SCAN": 0.0, "HISS": 0.01, "r²SCAN": 0.06}, {"member": "v_O in wurtzite ZnO", "note": "+1 is never the stable charge. HSE06's, DD-r²SCAN's, HISS's and r²SCAN's rest on an extended curve.", "HSE06": 0.04, "DD-r²SCAN": 0.0, "HISS": 0.0}, {"member": "v_O in bixbyite In₂O₃", "note": "HSE06's, DD-r²SCAN's and HISS's rest on an extended curve.", "HSE06": 0.07, "DD-r²SCAN": 0.01, "HISS": 0.05}, {"member": "v_O in rutile SnO₂", "note": "HSE06's, DD-r²SCAN's, HISS's and r²SCAN's rest on an extended curve.", "HSE06": 0.03, "DD-r²SCAN": 0.0, "HISS": 0.0, "r²SCAN": 0.04}, {"member": "v_N in wurtzite GaN", "note": "+2 is never the stable charge. HSE06's rests on an extended curve."}, {"member": "v_S in zinc-blende ZnS", "note": "+1 is never the stable charge. HSE06's, DD-r²SCAN's and r²SCAN's rest on an extended curve.", "HSE06": 0.06, "r²SCAN": 0.03}, {"member": "v_O in rutile TiO₂", "note": "Its own record has further notes. HSE06's, DD-r²SCAN's and HISS's rest on an extended curve.", "HSE06": 0.07, "DD-r²SCAN": 0.05, "HISS": 0.02}, {"member": "v_O in fluorite CeO₂", "note": "DD-r²SCAN's and HISS's rest on an extended curve.", "HSE06": 0.0, "DD-r²SCAN": 0.01, "HISS": 0.02, "r²SCAN": 0.02}, {"member": "v_O in rutile GeO₂", "note": "+1 is never the stable charge. HSE06's, DD-r²SCAN's, HISS's and r²SCAN's rest on an extended curve.", "HSE06": 0.0, "DD-r²SCAN": 0.02, "HISS": 0.0, "r²SCAN": 0.02}, {"member": "v_O in monoclinic ZrO₂", "note": "HSE06's, DD-r²SCAN's, HISS's and r²SCAN's rest on an extended curve.", "HSE06": 0.06, "r²SCAN": 0.02}, {"member": "v_O in rhombohedral LaAlO₃", "note": "r²SCAN's rests on an extended curve.", "HISS": 0.09, "r²SCAN": 0.05}, {"member": "v_O in quartz-type GeO₂", "note": "+1 is never the stable charge. Its own record has further notes. HSE06's, HISS's and r²SCAN's rest on an extended curve."}, {"member": "v_N in wurtzite AlN", "note": "HSE06's is over 2.5."}, {"member": "v_O in Hf₀.₅Zr₀.₅O₂ in hafnia's polar orthorhombic form, with Hf and Zr in alternate (001) planes", "note": "It lies on site 2 of O's 4 kinds (2 Hf and 1 Zr at a mean 2.11 Å in the crystal). HSE06's, DD-r²SCAN's and r²SCAN's rest on an extended curve.", "r²SCAN": 0.05}, {"member": "v_O in bixbyite Y₂O₃", "note": "DD-r²SCAN's and r²SCAN's rest on an extended curve."}, {"member": "v_O in bixbyite Sc₂O₃", "note": "HSE06's rests on an extended curve."}, {"member": "v_O in monoclinic HfO₂", "note": "It lies on site 2 of O's 2 kinds (3 Hf at a mean 2.08 Å in the crystal). DD-r²SCAN's and r²SCAN's rest on an extended curve.", "r²SCAN": 0.07}, {"member": "v_N in β-Si₃N₄", "note": "HSE06's is over 1.3."}, {"member": "v_N in cubic BN", "note": "HSE06's is over 2.5."}, {"member": "v_O in polar orthorhombic HfO₂", "note": "It lies on site 2 of O's 2 kinds (4 Hf at a mean 2.18 Å in the crystal). Its own record has further notes. HSE06's, HISS's and r²SCAN's rest on an extended curve.", "r²SCAN": 0.08}, {"member": "v_O in zircon, ZrSiO₄", "note": "+1 is never the stable charge. Its own record has further notes. HSE06's is not found, as the level stops moving."}, {"member": "v_O in rock-salt MgO"}, {"member": "v_O in θ-Al₂O₃", "note": "Its own record has further notes. HSE06's and r²SCAN's rest on an extended curve."}, {"member": "v_O in orthorhombic Si₂N₂O", "note": "+1 is never the stable charge. HSE06's, DD-r²SCAN's, HISS's and r²SCAN's rest on an extended curve."}, {"member": "v_O in hafnon, HfSiO₄", "note": "+1 is never the stable charge. Its own record has further notes."}, {"member": "v_O in α-quartz SiO₂", "note": "+1 is never the stable charge. Its own record has further notes. HSE06's is not found, as the level stops moving. HISS's rests on an extended curve."}, {"member": "v_O in α-Al₂O₃", "note": "HISS's rests on an extended curve."}, {"member": "v_O in wurtzite BeO"}]}, {"quantity": "the classical barrier to capturing a hole, in eV, where the level is in the gap and the curves give one under 2.5", "methods_and_checks": ["DFT, in supercells of 120 to 224 sites, with the screened hybrid HSE06, r²SCAN with 1/ε∞ of exact exchange (DD-r²SCAN), the middle-range hybrid HISS and plain r²SCAN. Each has its own band edges and its own curves, along the line between the two charges' minima. A small v is a vacancy. These missed their lab check: half of 16 in HSE06 were 0.12 to 2.3 eV where the measured activation energy is under 0.09, so a high one doesn't show that the real capture is slow."], "members": [{"member": "v_O in litharge-type SnO", "note": "+1 is never the stable charge. Its own record has further notes.", "HSE06": 0.04, "DD-r²SCAN": 0.02, "HISS": 0.03}, {"member": "v_P in zinc-blende InP", "note": "+2 is never the stable charge. Its own record has further notes.", "HISS": 0.06}, {"member": "v_As in zinc-blende AlAs", "note": "+2 is never the stable charge. Its own record has further notes.", "DD-r²SCAN": 0.04, "HISS": 0.02}, {"member": "v_Te in zinc-blende ZnTe", "note": "+1 is never the stable charge. Its own record has further notes. DD-r²SCAN's and HISS's rest on an extended curve.", "r²SCAN": 0.03}, {"member": "v_P in zinc-blende GaP", "note": "+2 is never the stable charge. Its own record has further notes.", "HISS": 0.03}, {"member": "v_Se in zinc-blende ZnSe", "note": "+1 is never the stable charge. Its own record has further notes. DD-r²SCAN's and HISS's rest on an extended curve.", "r²SCAN": 0.06}, {"member": "v_O in wurtzite ZnO", "note": "+1 is never the stable charge.", "DD-r²SCAN": 0.29, "HISS": 0.31, "r²SCAN": 0.0}, {"member": "v_O in bixbyite In₂O₃", "note": "HSE06's rests on an extended curve."}, {"member": "v_O in rutile SnO₂", "r²SCAN": 0.09}, {"member": "v_N in wurtzite GaN", "note": "+2 is never the stable charge.", "HSE06": 0.06, "DD-r²SCAN": 0.01, "HISS": 0.0}, {"member": "v_S in zinc-blende ZnS", "note": "+1 is never the stable charge. HSE06's rests on an extended curve.", "r²SCAN": 0.08}, {"member": "v_O in rutile TiO₂", "note": "Its own record has further notes."}, {"member": "v_O in fluorite CeO₂"}, {"member": "v_O in rutile GeO₂", "note": "+1 is never the stable charge.", "r²SCAN": 0.04}, {"member": "v_O in monoclinic ZrO₂"}, {"member": "v_O in rhombohedral LaAlO₃"}, {"member": "v_O in quartz-type GeO₂", "note": "+1 is never the stable charge. Its own record has further notes.", "r²SCAN": 0.01}, {"member": "v_N in wurtzite AlN", "HSE06": 0.0, "DD-r²SCAN": 0.05, "HISS": 0.02, "r²SCAN": 0.09}, {"member": "v_O in Hf₀.₅Zr₀.₅O₂ in hafnia's polar orthorhombic form, with Hf and Zr in alternate (001) planes", "note": "It lies on site 2 of O's 4 kinds (2 Hf and 1 Zr at a mean 2.11 Å in the crystal)."}, {"member": "v_O in bixbyite Y₂O₃", "HSE06": 1.19, "DD-r²SCAN": 1.89, "HISS": 1.69, "r²SCAN": 0.51}, {"member": "v_O in bixbyite Sc₂O₃"}, {"member": "v_O in monoclinic HfO₂", "note": "It lies on site 2 of O's 2 kinds (3 Hf at a mean 2.08 Å in the crystal)."}, {"member": "v_N in β-Si₃N₄", "note": "DD-r²SCAN's rests on an extended curve."}, {"member": "v_N in cubic BN", "HSE06": 0.05, "DD-r²SCAN": 0.0, "HISS": 0.0}, {"member": "v_O in polar orthorhombic HfO₂", "note": "It lies on site 2 of O's 2 kinds (4 Hf at a mean 2.18 Å in the crystal). Its own record has further notes."}, {"member": "v_O in zircon, ZrSiO₄", "note": "+1 is never the stable charge. Its own record has further notes.", "r²SCAN": 0.02}, {"member": "v_O in rock-salt MgO", "r²SCAN": 0.08}, {"member": "v_O in θ-Al₂O₃", "note": "Its own record has further notes.", "r²SCAN": 0.02}, {"member": "v_O in orthorhombic Si₂N₂O", "note": "+1 is never the stable charge.", "HSE06": 0.02, "DD-r²SCAN": 0.04, "HISS": 0.0}, {"member": "v_O in hafnon, HfSiO₄", "note": "+1 is never the stable charge. Its own record has further notes.", "r²SCAN": 0.01}, {"member": "v_O in α-quartz SiO₂", "note": "+1 is never the stable charge. Its own record has further notes.", "r²SCAN": 0.0}, {"member": "v_O in α-Al₂O₃"}, {"member": "v_O in wurtzite BeO"}]}]}